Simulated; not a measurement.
{"formula": "Mg2Au2Al", "space_group": "P4/mbm", "property": "Bader charges", "method": {"name": "r²SCAN, with Bader's analysis of the density", "program": "our DFT code", "known_error": "In our tests on over 100 crystals, our DFT code's and VASP's mean charges of an element differed by 0.01 e in the median, and by about 0.3 e at most, in perchlorates, where our DFT code's match a calculation with all the electrons."}, "notes": ["A Bader charge is not an oxidation state: in a salt it's usually smaller, and in an alloy it also counts how the atoms share the space.", "Our own script averages the atoms' charges, and gives any maximum of the density on a bond between two like atoms of a non-metal or metalloid to those atoms.", "Electrons between the atoms, as in an electride, count as an atom's unless the density has a maximum there.", "The values leave out spin–orbit coupling."], "values": {"mean_charges_e": {"Mg": 1.6, "Au": -2.24, "Al": 1.28}, "mean_basin_volumes_Å3": {"Mg": 6.1, "Au": 33.6, "Al": 13.3}}, "structure": {"cell": {"a": 6.92, "c": 3.878}, "sites": [["Mg", "4g", 0.1576, 0.6576, 0], ["Au", "4h", 0.3516, 0.8516, 0.5], ["Al", "2b", 0, 0, 0.5]], "relaxed_in": "r²SCAN", "starting_structure": "a calculated one from the Alexandria database"}, "ground_state": {"method": "r²SCAN", "program": "our DFT code", "energy_above_hull_meV_per_atom": 93, "magnetic_order": "none"}, "run_times": {"this_property": ["Our DFT code, r²SCAN single point with Bader charges (10 atoms, 450 k-points): 44 s on 4 vCPUs (Intel Xeon)."]}}